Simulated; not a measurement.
{"formula": "Ta2SeS3", "space_group": "P-6m2", "property": "electric field gradients and quadrupole couplings", "method": {"name": "r²SCAN+rVV10", "program": "dft", "known_error": "In our tests on 74 crystals, none a known magnet or with a U, 83 quadrupole couplings lay typically 10% from the measured ones, but small ones can be far off, and in four salts with nearly degenerate d orbitals Fe's Mössbauer splittings were mostly 1.6 to 3 times too large."}, "notes": ["The gradients are for atoms at rest. Vzz is the tensor's principal value of largest size. A coupling is the size of eQVzz/h, for the isotope's tabulated quadrupole moment Q (Stone, IAEA, INDC(NDS)-0833, 2021). A site's number counts its element's sites in the structure's order.", "Spin–orbit coupling is left out, which can move the gradients at and beside Ta. In our tests it moved some heavy elements' by next to nothing, and Bi's in Bi₂Se₃ by over half.", "The gradients are those of the magnetic state, whose order, uneven filling of the orbitals or slight distortion can give a site a gradient or an asymmetry that the structure's symmetry forbids. Where it makes a site's atoms differ, the largest is given. An NQR line leaves out the hyperfine field of that order, which would split it.", "The remaining notes are on the crystal's structure and ground state.", "The magnetic orders were compared without spin–orbit coupling, which is strong on Ta, and can change which is lowest."], "caution": "Some of these results are doubtful; see the notes after them.", "structure": {"cell": {"a": 3.357, "c": 25.005}, "sites": [["Ta", "1a", 0, 0, 0], ["Ta", "1b", 0, 0, 0.5], ["Ta", "2h", "1/3", "2/3", 0.2456], ["Se", "2h", "1/3", "2/3", 0.4321], ["S", "2g", 0, 0, 0.1838], ["S", "2g", 0, 0, 0.3075], ["S", "2h", "1/3", "2/3", 0.0618]], "relaxed_in": "r²SCAN+rVV10", "starting_structure": "a calculated one from the Alexandria database"}, "values": {"sites": {"Ta1": {"Vzz_1e21_V_per_m2": -16.2, "asymmetry": 0.0, "isotope": "181Ta", "quadrupole_coupling_size_MHz": 1240, "highest_NQR_line_MHz": 266}, "Ta2": {"Vzz_1e21_V_per_m2": -18.2, "asymmetry": 0.0, "isotope": "181Ta", "quadrupole_coupling_size_MHz": 1394, "highest_NQR_line_MHz": 299}, "Ta3": {"Vzz_1e21_V_per_m2": -15.6, "asymmetry": 0.0, "isotope": "181Ta", "quadrupole_coupling_size_MHz": 1196, "highest_NQR_line_MHz": 256}, "Se": {"Vzz_1e21_V_per_m2": -4.18, "asymmetry": 0.0}, "S1": {"Vzz_1e21_V_per_m2": -3.73, "asymmetry": 0.0, "Vzz_axis": "along c", "isotope": "33S", "quadrupole_coupling_size_MHz": 6.26, "highest_NQR_line_MHz": 3.13}, "S2": {"Vzz_1e21_V_per_m2": -3.71, "asymmetry": 0.0, "Vzz_axis": "along c", "isotope": "33S", "quadrupole_coupling_size_MHz": 6.22, "highest_NQR_line_MHz": 3.11}, "S3": {"Vzz_1e21_V_per_m2": -3.8, "asymmetry": 0.0, "Vzz_axis": "along c", "isotope": "33S", "quadrupole_coupling_size_MHz": 6.37, "highest_NQR_line_MHz": 3.18}}}, "ground_state": {"method": "r²SCAN+rVV10", "program": "dft", "energy_above_hull_meV_per_atom": 13, "magnetic_order": "ferromagnetic", "kind_of_order_is_decided_in_this_method": false}, "notes_on_the_results": {"notes": ["By Löwdin's projections, S1's p orbital along the axis of Vzz holds 1.56 electrons, and the two across it 1.45 each on average; S2's p orbital along the axis of Vzz holds 1.56 electrons, and the two across it 1.46 each on average; S3's p orbital along the axis of Vzz holds 1.56 electrons, and the two across it 1.45 each on average. These counts move charge from anions to cations, so they compare only between sites with like neighbours, and to about 0.03 electron. In our tests an imbalance of under 0.2 electron followed the gradient poorly.", "At Ta1, Ta2, Ta3 and Se, a coarser mesh of k-points may change the gradient by up to a quarter, or by 0.04 × 10²¹ V/m² where it is small.", "The remaining notes are on the crystal's structure and ground state.", "The magnetic order is undecided, since the lowest states are too close to rank with confidence. DFT often gives a metal weak moments that the real one lacks, so this one's may not be real.", "Spin–orbit coupling takes the ground state's density of states at the Fermi level from 0.47 to 0.61 per eV per atom."]}, "run_times": {"this_property": ["r²SCAN+rVV10 single point with electric field gradients, 2 runs (12 atoms, spin-polarised): 56 s (450 k-points) and 77 s (1,083 k-points) on 16 vCPUs (AMD EPYC).", "r²SCAN+rVV10 single point (12 atoms, 450 k-points, spin-polarised): 54 s on 16 vCPUs (AMD EPYC).", "Together these used 50 vCPU-minutes."]}}